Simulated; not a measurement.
{"formula": "Ba3SrFe2O9", "space_group": "P-3m1", "property": "magnetocrystalline anisotropy and orbital moments", "method": {"name": "r²SCAN with spin–orbit coupling, in the projected form, by second variation", "program": "dft", "known_error": "On insulators with first-row d³ or high-spin d⁵ ions in our tests, it missed the measured anisotropy by up to 0.35 meV per magnetic atom. On eight of those in the DFT code, second variation missed by up to 0.13 meV, which was half of that crystal's measured value, and gave the wrong sign for one with a tiny anisotropy. r²SCAN has no unique form for spins that can tilt. On 60 random magnets with small cells, in the DFT code but with older PAW data and coarser k-meshes, the spin–orbit part in its multicollinear form, which we trust less, differed from the projected form's by a median of 21%, and had the other sign for 6. In the projected form, second variation came within 10% of self-consistent runs for 56 of the 58 of those that had both."}, "notes": ["The anisotropy is for 0 K, and includes the dipolar energy. We haven't tested the orbital moments against measurements.", "An element's sites are numbered as they come in the structure.", "The remaining notes are on the crystal's structure and ground state.", "In our tests on oxides, the gap in r²SCAN with a U missed measured ones by 0.5 eV on average, and was about as often too wide as too narrow.", "r²SCAN+U can choose the wrong magnetic order, or give one to a crystal that really has none."], "caution": "Some of these results are doubtful; see the notes after them.", "structure": {"cell": {"a": 5.74, "c": 7.339}, "sites": [["Ba", "1a", 0, 0, 0], ["Ba", "2d", "1/3", "2/3", 0.301], ["Sr", "1b", 0, 0, 0.5], ["Fe", "2d", "1/3", "2/3", 0.8399], ["O", "3e", 0.5, 0, 0], ["O", "6i", 0.1839, 0.8161, 0.7034]], "relaxed_in": "r²SCAN+U (U = 2.5 eV on Fe)", "starting_structure": "a calculated one from the Alexandria database"}, "values": {"anisotropy_constant_MJ_per_m3": -0.0049, "anisotropy_energy_meV_per_magnetic_atom": -0.0032, "easy_plane_at_right_angles_to": "c", "direction_is_clear_of_the_known_error": false, "orbital_moments_μB": {"spins along c": {"Fe": 0.005, "O1": 0.003, "O2": 0.003}, "spins along a": {"Fe": 0.007, "O1": 0.003, "O2": 0.003}}}, "ground_state": {"method": "r²SCAN+U", "program": "dft", "energy_above_hull_meV_per_atom": 86, "magnetic_order": "antiferromagnetic"}, "notes_on_the_results": {"notes": ["In the calculated order, spins are parallel out to 5.74 Å, and opposed in all of the Fe–Fe pairs at 5.99 Å and in none at 7.03 Å. The real crystal's pattern can be another.", "Spin–orbit coupling is added to the collinear state by second variation. In r²SCAN the spin moments within atomic spheres are Fe ±2.37, O1 ±0.08, O2 ±0.05 μB. This calculation leaves out the U, so its moments and gap differ from the ground state's. Without spin–orbit coupling, and on a rough k-mesh, the gap is about 0.9 eV.", "The spins come out lying in the plane at right angles to c. Along c they cost 0.0032 meV per magnetic atom more, so K = −0.0049 MJ/m³. K is less than semilocal functionals usually miss by in an insulator, so which direction is easier isn't settled.", "In meV per magnetic atom, the energy along a less that along c is made of +0.0283 from spin–orbit coupling in second variation and −0.0315 from the dipolar fields between the atoms (without a sample's shape). Half the change in each element's spin–orbit energy is Ba −0.0087, Sr −0.0059, Fe +0.0462, O −0.0036. That splits what two elements cause together equally between them, and would add up to the first part if second order were exact.", "Orbital moments are means over a site's atoms, projected on orthogonalised (Löwdin) atomic orbitals, in second variation, and positive where parallel to the atom's spin.", "The dipolar part is summed over the spin density of the run without spin–orbit coupling. It leaves out each atom's field on itself, taking an atom to be all the points that lie nearest to it. With touching spheres as the atoms, it would be −0.0296 meV per magnetic atom, in place of −0.0315.", "In its projected form, r²SCAN sees the spin density only along the direction that is being tested, so a tilt of the spins away from that direction has no exchange field.", "The finest k-mesh has 400 points, with a smearing of 0.05 eV. The directions are compared by their free energies at that smearing. The PAW data and the cutoff, of 594 eV, are the defaults of the DFT code."]}, "run_times": {"this_property": ["r²SCAN single point (30 atoms, 50 k-points, spin-polarised): 22 s on 8 vCPUs (Intel Xeon).", "NumPy and SciPy, dipolar sum over the spin density: 19 s on 8 vCPUs (Intel Xeon).", "r²SCAN single point with force-theorem magnetic anisotropy, continued from the converged state, 2 runs (30 atoms, 50 k-points, spin-polarised): 1.7 min and 5.0 min (400-point k-mesh for the non-self-consistent bands) on 8 vCPUs (Intel Xeon).", "Together these used 59 vCPU-minutes."]}}